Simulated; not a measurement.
{"formula": "Sc3GaAl3", "space_group": "Imm2", "property": "electric field gradients and quadrupole couplings", "method": {"name": "r²SCAN", "program": "dft", "known_error": "In our tests on 74 crystals, none a known magnet or with a U, 83 quadrupole couplings lay typically 10% from the measured ones, but small ones can be far off, and in four salts with nearly degenerate d orbitals Fe's Mössbauer splittings were mostly 1.6 to 3 times too large."}, "notes": ["The gradients are for atoms at rest. Vzz is the tensor's principal value of largest size. A coupling is the size of eQVzz/h, for the isotope's tabulated quadrupole moment Q (Stone, IAEA, INDC(NDS)-0833, 2021). A site's number counts its element's sites in the structure's order.", "The gradients are those of the magnetic state, whose order, uneven filling of the orbitals or slight distortion can give a site a gradient or an asymmetry that the structure's symmetry forbids. Where it makes a site's atoms differ, the largest is given. An NQR line leaves out the hyperfine field of that order, which would split it.", "The remaining notes are on the crystal's structure and ground state.", "r²SCAN can give a metal moments that are too large, or that the real one lacks, and can choose the wrong order."], "caution": "Some of these results are doubtful; see the notes after them.", "values": {"sites": {"Sc1": {"Vzz_1e21_V_per_m2": -2.0, "asymmetry": 0.51, "isotope": "45Sc", "quadrupole_coupling_size_MHz": 10.6, "highest_NQR_line_MHz": 2.22}, "Sc2": {"Vzz_1e21_V_per_m2": -2.05, "asymmetry": 0.52, "isotope": "45Sc", "quadrupole_coupling_size_MHz": 10.9, "highest_NQR_line_MHz": 2.27}, "Sc3": {"Vzz_1e21_V_per_m2": -2.58, "asymmetry": 0.08, "isotope": "45Sc", "quadrupole_coupling_size_MHz": 13.7, "highest_NQR_line_MHz": 2.93}, "Ga": {"Vzz_1e21_V_per_m2": 6.49, "asymmetry": 0.24, "isotope": "69Ga", "quadrupole_coupling_size_MHz": 26.8, "highest_NQR_line_MHz": 13.5}, "Al1": {"Vzz_1e21_V_per_m2": 1.71, "asymmetry": 0.26, "Vzz_axis": "along a", "isotope": "27Al", "quadrupole_coupling_size_MHz": 6.07, "highest_NQR_line_MHz": 1.8}, "Al2": {"Vzz_1e21_V_per_m2": 2.42, "asymmetry": 0.17, "Vzz_axis": "along a", "isotope": "27Al", "quadrupole_coupling_size_MHz": 8.57, "highest_NQR_line_MHz": 2.56}, "Al3": {"Vzz_1e21_V_per_m2": 1.89, "asymmetry": 0.04, "Vzz_axis": "along a", "isotope": "27Al", "quadrupole_coupling_size_MHz": 6.7, "highest_NQR_line_MHz": 2.01}}}, "structure": {"cell": {"a": 3.295, "b": 4.341, "c": 18.678}, "sites": [["Sc", "2a", 0, 0, 0], ["Sc", "2a", 0, 0, 0.396], ["Sc", "2b", 0, 0.5, 0.1966], ["Ga", "2b", 0, 0.5, 0.63], ["Al", "2a", 0, 0, 0.5556], ["Al", "2a", 0, 0, 0.8395], ["Al", "2b", 0, 0.5, 0.7642]], "relaxed_in": "r²SCAN", "starting_structure": "a calculated one from the Alexandria database"}, "ground_state": {"method": "r²SCAN", "program": "dft", "energy_above_hull_meV_per_atom": 65, "magnetic_order": "ferromagnetic", "kind_of_order_is_decided_in_this_method": false}, "notes_on_the_results": {"notes": ["By Löwdin's projections, Al1's p orbital along the axis of Vzz holds 0.78 electrons, and the two across it 0.84 each on average; Al2's p orbital along the axis of Vzz holds 0.77 electrons, and the two across it 0.89 each on average; Al3's p orbital along the axis of Vzz holds 0.79 electrons, and the two across it 0.82 each on average. These counts move charge from anions to cations, so they compare only between sites with like neighbours, and to about 0.03 electron. In our tests an imbalance of under 0.2 electron followed the gradient poorly.", "At Sc1, Sc2, Sc3 and Ga, a coarser mesh of k-points may change the gradient by up to a quarter, or by 0.04 × 10²¹ V/m² where it is small.", "The remaining notes are on the crystal's structure and ground state.", "The magnetic order is undecided, since the lowest states are too close to rank with confidence."]}, "run_times": {"this_property": ["r²SCAN single point with electric field gradients, 2 runs (7 atoms, spin-polarised): 48 s (1,620 k-points) and 1.9 min (3,125 k-points) on 16 vCPUs (AMD EPYC).", "r²SCAN single point (7 atoms, 720 k-points, spin-polarised): 30 s on 16 vCPUs (AMD EPYC).", "Together these used 50 vCPU-minutes."]}}